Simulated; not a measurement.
{"series": "Guests put into the same voids of amorphous Ta₂N, in which only the guest changes", "guest": "La", "host": "amorphous Ta₂N", "what": "One extra La atom, put in turn into each cell's roomiest void and the roomiest that lies 4.5 Å or more from that, and the lowest way that was found out of the place in which it comes to rest. That can be the site of a host atom, which it has pushed away. These are single hops, often uphill or with neighbours moving too, and not a path across the film.", "method": "Plane-wave PAW DFT in our DFT code, in neutral cells at the host's own lattice, with a Gaussian smearing of 0.1 eV and no vibrational terms. r²SCAN relaxed the atoms to about 0.025 eV/Å, and ran climbing-image elastic bands to 0.06, at the one k-point (¼, ¼, ¼) and without the program's default test that a top has only one unstable direction. Its energies are single points with a search for lower electronic states, on a shifted 2×2×2 mesh, with a smooth cutoff centred on 510 eV, and are extrapolated to no smearing. PBEsol and RPBE have the same structures, scaled to the host's volume in that functional, with no relaxation or search of their own, so a very low barrier can come out negative. They start from r²SCAN's state, or for a foreign guest from V to Ni afresh, with a moment on it.", "search": "The learned potential PET-MAD-S 1.6 let the guest fall, up to six times, to any lower state that it found within 2 Å or behind a barrier under 0.3 eV. It then pulled it in up to 16 directions until it rested in a well 2 Å or more away, and relaxed up to six of those paths. r²SCAN ran up to four of the lowest. From r²SCAN's start, another learned potential then made bands to up to 32 points around the guest, and r²SCAN ran up to three of the lowest. Where r²SCAN met a lower start, both searches proposed again from there, for up to six rounds in all. r²SCAN's lowest band from the last start that moves the guest 1.8 Å or more is given, with any that ends in a well preferred.", "definitions": "The solution energy is the cell's with the guest, less the host's and that of an atom of the guest's element. Where the host relaxed to a lower state once the guest was taken out, that state is the reference (host_settled_by_eV). The barrier is the path's top over its start, and the top over the element is the sum of those two. Any settling of the glass along the path counts in its top and end. Where the guest's resting place includes the chief moves of a still lower state, which the same cell reached once a guest was taken out in another run, that one is the reference (host_settled_in_another_run_by_eV). An element's reference is its crystal, relaxed in each functional: double hexagonal close-packed La. A rate is (kT/h) exp(−barrier/kT), with that prefactor assumed, for a guest that is already at the start. It ignores the hop back, and so is no rate of diffusion. Neighbours lie within 0.45 Å of the sum of the two covalent radii. Charges and volumes are Bader's, and are null where the program warned of unstable basins at or beside the guest, and for Be, whose charges proved erratic. Moments are Hirshfeld's, and in a host that is otherwise no magnet a small one on the cell alone may be an artefact. atoms_near lists those within 3.6 Å of the guest, by their x, y and z from it in Å. band is at the one k-point, and gives each image's distance of the guest from its start in Å, and its energy in eV. Of the other bands, an unfinished one was usually stopped as too high, so its top is no saddle, and one to no well ends under 0.05 eV below its top. band's_warnings are the program's own codes. estimated_change_at_a_relaxed_volume_eV comes from the pressures and the bulk modulus, and isn't included in any value.", "lab_check": "This missed its check. It rests on three loose measurements of Cu's activation energy, with a mark of 25% on average. The last probably includes the energy of solution, and our mean top over the element is 58% under it. We found no value that we could use for amorphous Ta–N, Ta–Si–N, Ti–Si–N, W–N or a carbide. In 32 scored cases in metallic glasses the same barrier was on average 53% off, and too low in all. So these single hops' barriers and rates shouldn't be taken for those of long-range diffusion. No solution energy was checked.", "known_errors": "Sites differ, so in nitrides and carbides a case's mean solution energy has a standard error of about 0.24 eV (34% of its typical size), and its mean barrier one of 0.23 eV (18%). In other hosts those are 0.16 eV (26%) and 0.18 eV (16%). A missed path leaves a barrier too high, and a missed site leaves a solution energy too high and usually its barrier too low. A settling of the glass that no run exposed counts as binding, and leaves a solution energy too low. The later rounds of the search lowered the first round's top by over 0.1 eV in 161 of 791 voids. In 5% of hops the motion across the top is chiefly the host's, so the barrier of the guest's own step may differ. In 15 cases, a search twice as hard from another seed moved 90 solution energies by a mean of 0.24 eV (31% of their mean size): 22 down and 14 up by over 0.1 eV, and at worst by 2.0. It moved 88 barriers by a mean of 0.29 eV (22% of their mean size): 22 down and 24 up by over 0.1 eV, and at worst by 2.5. It moved those 15 cases' mean barriers by a mean of 0.16 eV (12% of their mean size). Going from the one k-point to the mesh moved 1309 barriers of voids and vacancies by a mean of 0.05 eV (5% of their mean size), and a 3×3×3 mesh then moved 16 voids' barriers by a mean of 0.02 eV (1% of their mean size). VASP's r²SCAN, on the same structures, differed from 23 barriers by a mean of 0.005 eV (0.5% of their mean size). The test of a top's order left 13 voids' barriers unchanged, 12 of them in metallic glasses. Three more, in trial cells of nitrides, gave no comparison, as the repeat found a lower start. No larger cell was tried.", "the_host": {"cells": "3 periodic cells with no surface, chosen from four or five for a low energy and no strong Bragg peak, though so small a cell can be partly ordered or demixed. Learned potentials quenched them from the melt (NEP89, under 1 GPa, at about 600 K/ps; PET-MAD-S 1.6 at about 3000 K/ps), with springs to keep hot anions from pairing. The learned PET-MAD-S 1.6 annealed each briefly and kept whichever of 460 or more local disturbances, swaps of unlike atoms among them, lowered it, and r²SCAN relaxed it to about zero stress. Such a glass can still settle further, and a deposited film can be more porous, less pure or crystalline.", "atoms_in_a_cell": {"N": 36, "Ta": 72}, "in_r²SCAN_without_spin": {"density_g_cm3": 14.87, "one_cell's_rough_bulk_modulus_GPa": 240, "states_at_the_Fermi_level_per_eV_and_atom": 0.42, "mean_Bader_charges_e": {"N": -1.76, "Ta": 0.88}}}, "over_the_voids": {"solution_energy_eV": {"count": 6, "mean": {"PBEsol": 0.88, "RPBE": 1.16}, "r²SCAN's_range": [-0.39, 3.2], "r²SCAN's_standard_error": 0.57, "methods'_agreement_beyond_0.05_eV": {"on_each_member's_sign": {"agree": 5, "disagree": 0, "too_close_to_tell": 1}, "on_each_pair's_order": {"agree": 15, "disagree": 0}}}, "barrier_eV": {"count": 5, "mean": {"r²SCAN": 2.06, "PBEsol": 1.97, "RPBE": 1.87}, "r²SCAN's_range": [3.96], "r²SCAN's_standard_error": 0.55, "methods'_agreement_beyond_0.05_eV": {"on_each_member's_sign": {"agree": 5, "disagree": 0}, "on_each_pair's_order": {"agree": 10, "disagree": 0}}}, "top_over_the_element_eV": {"count": 5, "mean": {"r²SCAN": 3.53, "PBEsol": 3.04, "RPBE": 3.27}, "r²SCAN's_range": [0.95, 5.55], "r²SCAN's_standard_error": 0.82, "methods'_agreement_beyond_0.05_eV": {"on_each_member's_sign": {"agree": 5, "disagree": 0}, "on_each_pair's_order": {"agree": 10, "disagree": 0}}}}, "voids": [{"cell": 1, "no_barrier": "The search confirmed no path to another well. That sets no bound on its barrier.", "solution_energy_eV": {"r²SCAN": 0.0, "PBEsol": -0.06, "RPBE": 0.0}, "in_r²SCAN": {"start's_distance_from_the_void_Å": 1.5, "at_the_start": {"neighbours": {"N": {"count": 5, "shortest_Å": 2.36, "mean_Å": 2.67}, "Ta": {"count": 15, "shortest_Å": 3.05, "mean_Å": 3.63}}, "charge_e": 1.52, "volume_Å³": 20.5, "moment_μB": 0.0}, "host_atoms_displaced_over_1_Å_at_the_start": {"N": 2, "Ta": 3}, "rise_in_the_cell's_pressure_on_insertion_GPa": 4.49, "estimated_change_at_a_relaxed_volume_eV": {"solution_energy": -0.4}}}, {"cell": 1, "barrier_eV": {"PBEsol": 0.7, "RPBE": 0.62}, "end_over_start_eV": {"PBEsol": 0.39, "RPBE": 0.25}, "log10_of_the_hop's_rate_per_s": {"100 °C": {"r²SCAN": 2.8, "PBEsol": 3.5, "RPBE": 4.5, "spread": 1.7}, "400 °C": {"r²SCAN": 7.6, "PBEsol": 7.9, "RPBE": 8.5, "spread": 0.9}}, "in_r²SCAN": {"start's_distance_from_the_void_Å": 0.3, "at_the_start": {"neighbours": {"N": {"count": 3, "shortest_Å": 2.47, "mean_Å": 2.56}, "Ta": {"count": 15, "shortest_Å": 2.61, "mean_Å": 3.36}}, "charge_e": 0.8, "volume_Å³": 19.0, "moment_μB": 0.0}, "host_atoms_displaced_over_1_Å_at_the_start": {"N": 2}, "rise_in_the_cell's_pressure_on_insertion_GPa": 3.95, "estimated_change_at_a_relaxed_volume_eV": {"solution_energy": -0.31, "barrier": -0.11}, "at_the_top": {"neighbours": {"N": {"count": 3, "shortest_Å": 2.42, "mean_Å": 2.56}, "Ta": {"count": 14, "shortest_Å": 2.63, "mean_Å": 3.35}}, "charge_e": 0.87, "volume_Å³": 19.4, "moment_μB": 0.0}, "moving_most_across_the_top": "Ta, 2.6 Å from the guest", "at_the_end": {"neighbours": {"N": {"count": 2, "shortest_Å": 2.52, "mean_Å": 2.54}, "Ta": {"count": 12, "shortest_Å": 2.79, "mean_Å": 3.21}}, "charge_e": 0.74, "volume_Å³": 20.0, "moment_μB": 0.0}, "jump_Å": 2.41, "neighbours_left_behind": 10, "other_atoms_that_moved_over_1_Å": ["Ta 2.3"], "band": [[0.0, 0.0], [0.3, 0.33], [0.6, 0.79], [0.7, 0.52], [0.7, 0.18], [0.9, 0.57], [1.0, 0.03], [1.0, 0.24], [1.2, 0.6], [1.9, 0.42], [2.4, 0.06]], "band's_warnings": ["neb_end_point"], "other_bands'_tops_eV": ["0.79", "2.02 (unfinished)"], "moved_with_spin": false, "rise_in_the_cell's_pressure_from_start_to_top_GPa": 0.64}}, {"cell": 2, "doubts": ["Some of these results are doubtful; see the notes after them."], "solution_energy_eV": {"r²SCAN": 3.2, "PBEsol": 2.75, "RPBE": 2.93}, "barrier_eV": {"r²SCAN": 2.35, "PBEsol": 1.94, "RPBE": 2.25}, "top_over_the_element_eV": {"r²SCAN": 5.55, "PBEsol": 4.69, "RPBE": 5.18}, "end_over_start_eV": {"r²SCAN": 0.77, "PBEsol": 0.61, "RPBE": 0.86}, "log10_of_the_hop's_rate_per_s": {"100 °C": {"r²SCAN": -18.8, "PBEsol": -13.3, "RPBE": -17.5, "spread": 5.5}, "400 °C": {"r²SCAN": -4.4, "PBEsol": -1.4, "RPBE": -3.7, "spread": 3.0}}, "in_r²SCAN": {"start's_distance_from_the_void_Å": 1.6, "at_the_start": {"neighbours": {"N": {"count": 5, "shortest_Å": 2.58, "mean_Å": 2.76}, "Ta": {"count": 16, "shortest_Å": 2.99, "mean_Å": 3.48}}, "charge_e": 1.25, "volume_Å³": 19.1, "moment_μB": 0.0, "atoms_near": "N -1.75 -1.21 1.46; N -0.85 -1.90 -1.55; N -0.31 2.37 -1.15; N 1.31 1.34 2.01; Ta -1.88 0.81 2.18; Ta -2.30 1.40 -1.41; Ta 0.88 -1.46 -2.57; Ta 1.58 1.57 -2.15; Ta 2.62 -0.22 1.83; N 0.52 -3.13 0.50; Ta 0.02 -2.23 2.38; Ta -1.57 -2.91 0.12; Ta 2.48 2.34 0.59; Ta -1.28 3.29 0.44"}, "host_atoms_displaced_over_1_Å_at_the_start": {"N": 2, "Ta": 5}, "rise_in_the_cell's_pressure_on_insertion_GPa": 4.95, "estimated_change_at_a_relaxed_volume_eV": {"solution_energy": -0.48, "barrier": 0.16}, "at_the_top": {"neighbours": {"N": {"count": 3, "shortest_Å": 2.63, "mean_Å": 2.86}, "Ta": {"count": 15, "shortest_Å": 2.88, "mean_Å": 3.35}}, "charge_e": 0.79, "volume_Å³": 19.8, "moment_μB": 0.0, "atoms_near": "N -0.40 -2.45 -0.84; N -2.66 -0.86 0.21; Ta -1.11 -2.34 1.27; Ta 2.17 0.28 1.96; Ta 1.57 2.51 -0.39; Ta -2.48 0.39 -1.65; N 2.95 -1.11 -0.22; Ta -0.82 0.25 3.05; Ta 0.26 1.57 -2.74; Ta 1.61 -2.72 -0.21; Ta -2.80 0.94 1.25; Ta -0.16 -1.39 -2.93; Ta 2.47 -0.40 -2.23; N 1.74 2.46 1.79; Ta -0.26 2.87 2.07"}, "moving_most_across_the_top": "N, 3.9 Å from the guest", "at_the_end": {"neighbours": {"N": {"count": 3, "shortest_Å": 2.63, "mean_Å": 2.73}, "Ta": {"count": 16, "shortest_Å": 2.77, "mean_Å": 3.43}}, "charge_e": 1.08, "volume_Å³": 19.9, "moment_μB": 0.0}, "jump_Å": 2.1, "neighbours_left_behind": 7, "other_atoms_that_moved_over_1_Å": ["Ta 2.5", "N 2.2", "Ta 1.7", "N 1.6", "Ta 1.2", "Ta 1.0"], "band": [[0.0, 0.0], [0.5, 1.18], [1.1, 1.36], [1.4, 1.73], [1.4, 2.27], [1.7, 1.43], [2.1, 0.72]], "other_bands'_tops_eV": ["2.20 (to no well)"], "moved_with_spin": false, "rise_in_the_cell's_pressure_from_start_to_top_GPa": -0.93}, "notes_on_the_results": {"doubts": ["The motion across the top is chiefly that of other atoms, so the barrier of the hopping atom's own step may differ."]}}, {"cell": 2, "took_the_site_of_a_host_atom": "N", "solution_energy_eV": {"r²SCAN": 1.06, "PBEsol": 0.69, "RPBE": 1.11}, "barrier_eV": {"r²SCAN": 3.96, "PBEsol": 3.87, "RPBE": 3.62}, "top_over_the_element_eV": {"r²SCAN": 5.02, "PBEsol": 4.55, "RPBE": 4.73}, "end_over_start_eV": {"r²SCAN": 3.75, "PBEsol": 3.82, "RPBE": 3.49}, "log10_of_the_hop's_rate_per_s": {"100 °C": {"r²SCAN": -40.6, "PBEsol": -39.3, "RPBE": -35.9, "spread": 4.7}, "400 °C": {"r²SCAN": -16.5, "PBEsol": -15.8, "RPBE": -13.9, "spread": 2.6}}, "in_r²SCAN": {"start's_distance_from_the_void_Å": 1.2, "at_the_start": {"neighbours": {"N": {"count": 7, "shortest_Å": 2.54, "mean_Å": 2.81}, "Ta": {"count": 16, "shortest_Å": 2.82, "mean_Å": 3.49}}, "charge_e": 1.04, "volume_Å³": 18.6, "moment_μB": 0.0}, "host_atoms_displaced_over_1_Å_at_the_start": {"N": 1}, "rise_in_the_cell's_pressure_on_insertion_GPa": 3.94, "estimated_change_at_a_relaxed_volume_eV": {"solution_energy": -0.31, "barrier": -0.35}, "at_the_top": {"neighbours": {"N": {"count": 6, "shortest_Å": 2.4, "mean_Å": 2.6}, "Ta": {"count": 15, "shortest_Å": 2.93, "mean_Å": 3.51}}, "charge_e": 1.4, "volume_Å³": 18.2, "moment_μB": 0.0}, "moving_most_across_the_top": "Ta, 3.2 Å from the guest", "at_the_end": {"neighbours": {"N": {"count": 6, "shortest_Å": 2.38, "mean_Å": 2.6}, "Ta": {"count": 13, "shortest_Å": 2.78, "mean_Å": 3.43}}, "charge_e": 1.43, "volume_Å³": 18.1, "moment_μB": 0.0}, "jump_Å": 2.75, "neighbours_left_behind": 10, "other_atoms_that_moved_over_1_Å": ["Ta 2.4", "Ta 1.3", "Ta 1.2", "N 1.0"], "band": [[0.0, 0.0], [0.2, 0.22], [0.2, 0.33], [0.3, 1.0], [0.6, 1.95], [1.1, 3.08], [1.3, 3.47], [1.6, 3.3], [2.1, 3.59], [2.5, 3.97], [2.8, 3.71]], "moved_with_spin": false, "rise_in_the_cell's_pressure_from_start_to_top_GPa": 1.82}}, {"cell": 3, "log10_of_the_hop's_rate_per_s": {"100 °C": {"r²SCAN": -13.1, "PBEsol": -11.7, "RPBE": -9.1, "spread": 4.0}, "400 °C": {"r²SCAN": -1.3, "PBEsol": -0.5, "RPBE": 0.9, "spread": 2.2}}, "host_settled_in_another_run_by_eV": {"r²SCAN": 1.31}, "in_r²SCAN": {"start's_distance_from_the_void_Å": 2.0, "at_the_start": {"neighbours": {"N": {"count": 4, "shortest_Å": 2.35, "mean_Å": 2.76}, "Ta": {"count": 13, "shortest_Å": 2.73, "mean_Å": 3.41}}, "charge_e": 0.92, "volume_Å³": 20.1, "moment_μB": 0.0}, "host_atoms_displaced_over_1_Å_at_the_start": {"N": 2, "Ta": 2}, "rise_in_the_cell's_pressure_on_insertion_GPa": 2.9, "estimated_change_at_a_relaxed_volume_eV": {"solution_energy": -0.23, "barrier": -0.22}, "at_the_top": {"neighbours": {"N": {"count": 4, "shortest_Å": 2.24, "mean_Å": 2.59}, "Ta": {"count": 13, "shortest_Å": 2.81, "mean_Å": 3.45}}, "charge_e": 0.96, "volume_Å³": 19.8, "moment_μB": 0.0}, "moving_most_across_the_top": "the guest", "at_the_end": {"neighbours": {"N": {"count": 4, "shortest_Å": 2.23, "mean_Å": 2.56}, "Ta": {"count": 14, "shortest_Å": 2.83, "mean_Å": 3.51}}, "charge_e": 1.03, "volume_Å³": 19.7, "moment_μB": 0.0}, "jump_Å": 2.01, "neighbours_left_behind": 6, "other_atoms_that_moved_over_1_Å": ["N 1.4", "Ta 1.0"], "band": [[0.0, 0.0], [0.3, 0.06], [0.6, 1.08], [0.6, 1.3], [1.0, 1.55], [1.8, 1.97], [2.0, 1.8]], "band's_warnings": ["neb_end_point"], "other_bands'_tops_eV": ["2.08", "3.45"], "moved_with_spin": false, "rise_in_the_cell's_pressure_from_start_to_top_GPa": 1.37}}, {"cell": 3, "solution_energy_eV": {"r²SCAN": -0.39, "PBEsol": -0.66, "RPBE": -0.4}, "barrier_eV": {"r²SCAN": 1.34, "PBEsol": 1.51, "RPBE": 1.25}, "top_over_the_element_eV": {"r²SCAN": 0.95, "PBEsol": 0.85, "RPBE": 0.85}, "end_over_start_eV": {"r²SCAN": 0.81, "PBEsol": 0.95, "RPBE": 0.68}, "log10_of_the_hop's_rate_per_s": {"100 °C": {"r²SCAN": -5.2, "PBEsol": -7.4, "RPBE": -3.9, "spread": 3.5}, "400 °C": {"r²SCAN": 3.1, "PBEsol": 1.9, "RPBE": 3.8, "spread": 1.9}}, "host_settled_in_another_run_by_eV": {"r²SCAN": 1.31}, "in_r²SCAN": {"start's_distance_from_the_void_Å": 1.9, "at_the_start": {"neighbours": {"N": {"count": 6, "shortest_Å": 2.45, "mean_Å": 2.64}, "Ta": {"count": 14, "shortest_Å": 2.89, "mean_Å": 3.45}}, "charge_e": 1.42, "volume_Å³": 18.3, "moment_μB": 0.0}, "host_atoms_displaced_over_1_Å_at_the_start": {"N": 5, "Ta": 3}, "rise_in_the_cell's_pressure_on_insertion_GPa": 3.56, "estimated_change_at_a_relaxed_volume_eV": {"solution_energy": -0.33, "barrier": -0.28}, "at_the_top": {"neighbours": {"N": {"count": 3, "shortest_Å": 2.53, "mean_Å": 2.61}, "Ta": {"count": 14, "shortest_Å": 2.64, "mean_Å": 3.47}}, "charge_e": 0.98, "volume_Å³": 20.3, "moment_μB": 0.0}, "moving_most_across_the_top": "the guest", "at_the_end": {"neighbours": {"N": {"count": 5, "shortest_Å": 2.38, "mean_Å": 2.66}, "Ta": {"count": 12, "shortest_Å": 2.71, "mean_Å": 3.28}}, "charge_e": 1.11, "volume_Å³": 19.1, "moment_μB": 0.0}, "jump_Å": 3.95, "neighbours_left_behind": 15, "other_atoms_that_moved_over_1_Å": [], "band": [[0.0, 0.0], [0.1, 0.1], [0.3, 0.63], [0.4, 0.3], [0.5, 0.18], [0.6, 0.01], [1.3, 0.52], [2.2, 0.67], [3.0, 1.35], [3.6, 0.98], [4.0, 0.75]], "other_bands'_tops_eV": ["1.74 (unfinished)"], "moved_with_spin": false, "rise_in_the_cell's_pressure_from_start_to_top_GPa": 1.44}}], "run_times": ["a search for paths on the learned potential PET-MAD-S 1.6 (109 atoms): 7,622 s on 16 vCPUs (AMD EPYC).", "r²SCAN relaxations and elastic bands in our DFT code, for a guest in a void, 6 runs (109 atoms): 14 to 181 s each on one H200.", "searches for saddles and their ends with a learned potential, and not DFT, 7 runs (109 atoms): 3 to 41 s each on one shared H100.", "a search for paths on the learned potential PET-MAD-S 1.6, 4 runs (109 atoms): 576 to 2,721 s each on 4 vCPUs (AMD EPYC).", "searches for lower electronic states, and single points in r²SCAN, PBEsol and RPBE, in our DFT code, 9 runs (108 to 109 atoms): 56 to 170 s each on one H100.", "r²SCAN relaxations and elastic bands in our DFT code, for a guest in a void, 6 runs (109 atoms): 40 to 138 s each on one H100.", "r²SCAN relaxation of an element's crystal in our DFT code (4 atoms): 338 s on 8 vCPUs (AMD EPYC).", "PBEsol relaxation of an element's crystal in our DFT code (4 atoms): 19 s on 8 vCPUs (AMD EPYC).", "RPBE relaxation of an element's crystal in our DFT code (4 atoms): 20 s on 8 vCPUs (AMD EPYC).", "searches for lower electronic states, and single points in r²SCAN, PBEsol and RPBE, in our DFT code, 2 runs (108 atoms): 59 to 64 s each on one H200."]}